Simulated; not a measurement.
{"formula": "Ba2SrCu3F14", "space_group": "C2/c", "property": "vacancy", "of": {"defect": "Ba vacancy", "charge": 0}, "method": {"name": "r²SCAN supercell, relaxed in a fixed cell", "program": "dft", "known_error": "In 25 pure metals the vacancy's energy was 0.3 eV from the measured one on average and up to 1.1 eV off, and five vacancies other than O's in compounds with a gap were 0.2 to 1.1 eV too low; no alloy or metallic compound was checked, and of magnetic compounds only two oxides, whose O vacancies were 0.3 and 0.9 eV too high."}, "notes": ["It is in an antiferromagnetic supercell of 160 atoms that repeats every 10.7 Å.", "In the compound the chemical potential of Ba is at most its element's, and wherever it is lower, the vacancy costs less by as much.", "Only the neutral defect was calculated, though in a crystal with a gap a charged one may cost less.", "The remaining notes are on the crystal's structure and ground state.", "r²SCAN can choose the wrong magnetic order, or give one to a crystal that really has none."], "caution": "Some of these results are doubtful; see the notes after them.", "structure": {"cell": {"a": 13.675, "b": 5.336, "c": 14.894, "beta": 92.94}, "sites": [["Ba", "8f", 0.1956, 0.4558, 0.1152], ["Sr", "4e", 0, 0.9269, 0.25], ["Cu", "4a", 0, 0, 0], ["Cu", "8f", 0.1189, 0.4815, 0.3784], ["F", "8f", 0.0118, 0.469, 0.6612], ["F", "8f", 0.067, 0.0473, 0.1108], ["F", "8f", 0.0789, 0.2961, 0.4804], ["F", "8f", 0.1121, 0.2167, 0.9476], ["F", "8f", 0.1381, 0.1935, 0.3056], ["F", "8f", 0.164, 0.317, 0.7819], ["F", "8f", 0.2468, 0.4533, 0.4286]], "relaxed_in": "r²SCAN", "starting_structure": "a guess, made by putting other elements into another crystal's structure, and relaxing or resizing it with learned potentials"}, "values": {"formation_energy_with_its_atom_put_in_its_element_eV": 11.74, "the_same_with_no_atom_moved_eV": 12.91, "element_as": "bcc Ba (space group Im-3m)", "change_of_net_moment_muB": 0.1}, "ground_state": {"method": "r²SCAN", "program": "dft", "energy_above_hull_meV_per_atom": 0, "magnetic_order": "antiferromagnetic"}, "notes_on_the_results": {"notes": ["A magnetic order or a slight distortion makes its Ba atoms unlike, and this is the cheapest that was calculated.", "Relaxing moves the nearest atoms: 11 F by 0.09 to 0.27 Å outwards. The only distance that shortens by 0.4 Å or more, to under 3.6 Å, is F–Sr, from 3.49 to 3.04 Å.", "The crystal's gap in r²SCAN is 0.49 eV, and the vacancy leaves 2.0 holes in the valence band or near it. Electrons or holes crowd the band of so small a cell, and an estimate of that, 0.17 eV, has been taken off the energy. Even so, the vacancy's energy can lie 0.5 eV from a lone one's.", "Many real oxides, nitrides and halides trap a hole on one or two anions beside a cation's vacancy, and a functional without exact exchange tends to spread it. So such a vacancy's empty levels may lie much deeper in the gap, and nothing here shows that it is a shallow acceptor.", "A learned potential (PET-OMat) gave DFT its first guesses, and found no other low minimum by pushing the atoms around this vacancy. Eight further starting structures for DFT had a new bond between two of the vacancy's anions. Those gave no clearly lower form. Also relaxed: another Ba, at the same energy (its largest move is F's 0.29 Å and its shortest new contact is F–Sr at 3.04 Å).", "The remaining notes are on the crystal's structure and ground state.", "The crystal's relaxation moved far from the starting structure.", "Without a U, the gap in r²SCAN of a compound with moments on an open d shell can be several times too narrow."]}, "run_times": {"this_property": ["Choice of a supercell: 1 s on 16 vCPUs (Intel Xeon).", "The learned potential PET-OMat, relaxations of a supercell with a vacancy (159 atoms, 2 defect positions): 6.2 min on 16 vCPUs (AMD EPYC).", "r²SCAN relaxation in a fixed cell, 11 runs (8 k-points, spin-polarised): from 5.8 min (159 atoms, 5 steps) to 13 min (159 atoms, 8 steps) on 16 vCPUs (AMD EPYC), summing to 99 min.", "r²SCAN single point, 16 runs (spin-polarised): from 61 s (80 atoms, 16 k-points) to 13 min (159 atoms, 24 k-points) on 16 vCPUs (AMD EPYC), summing to 86 min.", "Together these used 51 vCPU-hours.", "Its runs, timed or not, include those on the perfect crystal, but not any shared ones behind its element's energy."]}}